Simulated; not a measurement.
{"formula": "MnCr2TaO8", "space_group": "Cmmm", "property": "band gap", "method": {"name": "HSE06, without phonons or spin–orbit coupling, but for the values that name the coupling", "program": "dft", "known_error": "In our tests on 44 magnetic insulators of 3d metals, HSE06 missed the measured gap, mostly an edge of absorption, by 0.7 eV on average, and was usually too wide."}, "notes": ["Whether the gap is direct is judged in the zone of the magnetic cell, which is twice as large as the crystal's primitive cell and folds its bands.", "HSE06 can hold up moments and open a false gap in a compound that is really a metal, as many with one d electron or a mixed valence are.", "That is with the moments along c, and is only an estimate, since a magnet's band edges may be other states in the two methods.", "The remaining notes are on the crystal's structure and ground state.", "r²SCAN+U can choose the wrong magnetic order, or give one to a crystal that really has none."], "caution": "The crystal's structure or ground state is in some doubt; see the notes after the results.", "values": {"band_gap_eV": 1.02, "gap_type": "direct", "least_direct_gap_eV": 1.02, "band_gap_with_spin_orbit_eV": 1.02, "sizes_of_the_largest_moments_within_atomic_spheres_μB": {"Mn": 2.57, "Cr": 2.16, "O": 0.37}}, "structure": {"cell": {"a": 6.382, "b": 6.441, "c": 5.921}, "sites": [["Mn", "2a", 0, 0, 0], ["Cr", "4l", 0, 0.5, 0.2427], ["Ta", "2d", 0, 0, 0.5], ["O", "4g", 0.3017, 0, 0], ["O", "4h", 0.3087, 0, 0.5], ["O", "8n", 0, 0.1955, 0.2431]], "relaxed_in": "r²SCAN+U (U = 1.7 eV on Mn and 1 eV on Cr)", "starting_structure": "a calculated one from the Alexandria database"}, "ground_state": {"method": "r²SCAN+U", "program": "dft", "energy_above_hull_meV_per_atom": 32, "band_gap_eV": 0.21, "band_gap_with_spin_orbit_eV": 0.21, "magnetic_order": "antiferromagnetic", "kind_of_order_is_decided_in_this_method": false}, "notes_on_the_results": {"notes": ["Spin–orbit coupling doesn't change the gap in r²SCAN+U on this structure, and so is taken not to change HSE06's.", "The coupling changes the ground state's gap by at most a third, and on average narrows its direct gaps by under a third of the least one, so the bands are taken not to be inverted by it.", "The remaining notes are on the crystal's structure and ground state.", "The magnetic order is undecided, since the lowest states are too close to rank with confidence.", "The gap depends on the order: in r²SCAN+U and on the same k-points, another state, with a net moment of 2.0 μB per formula unit, has no gap.", "In its magnetic order, a distortion strains the crystal by up to 0.2% and shifts atoms by up to 0.04 Å, which is averaged out in the structure that is given."]}, "run_times": {"this_property": ["HSE06 single point with band energies, 2 runs (24 atoms, 30 k-points, spin-polarised): 65 s (bands at 8 k-points) and 80 s (bands at 5 k-points) on 16 vCPUs (AMD EPYC)."]}}